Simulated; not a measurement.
{"formula": "Ni3V2O8", "space_group": "Cmce", "property": "core-level shift in X-ray photoemission", "of": {"line": "O 1s", "reference": "IrO₂, in space group 136"}, "method": {"name": "r²SCAN without a U or spin–orbit coupling, with a core electron taken out of one atom in a supercell of 104 atoms, and the valence electrons relaxed (ΔSCF). Our own script subtracts the reference crystal's result", "program": "VASP 6.6.1, with our DFT code and pydefect 0.10.1 for a charged supercell's images", "known_error": "Our only tests on magnets were ten lines of Fe, Co, Ni, NiO, Co₃Sn₂S₂, CuBi₂O₄ and VN (to which r²SCAN gives moments), of which divalent Cu's lay 1.5 eV below the measured one, and the others from 0.7 below to 0.4 above, while in ionic oxides without moments most lines were about 1 eV too high."}, "notes": ["The hole leaves the supercell charged. The screening part includes a correction of +0.38 eV for its periodic images, with the electrons' permittivity of 5.1 to 5.2 that our DFT code gives in PBEsol+U.", "Counted from the valence band's top, as the known error's measurements of such crystals are too, a shift tells as much of that top as of the atom's charge. Counted from the Fermi level, as most spectra are, the line would lie higher by up to that top's real distance from the conduction band. The top is r²SCAN's, whose error differs between kinds of state, so a small shift between two crystals with unlike tops may be the functional's.", "The sites of O are numbered as the structure lists them, and a value without a site is the mean over its atoms.", "A positive shift is a higher binding energy than the reference's. The initial-state part is from the level's depth in the ground state, and the screening part is positive where the hole is screened less well than in the reference. Satellites, vibrations and surfaces are left out.", "The level's depth is from the crystal's own cell, and the screening part from two runs of the supercell with the same settings, with the hole and without. There the hole's atom is a species of its own, and the others may have softer PAW files.", "The reference was calculated at its measured structure.", "The remaining notes are on the crystal's structure and ground state.", "In our tests on oxides of divalent Mn or Ni, the gap in r²SCAN with a U was mostly too narrow, by up to 1.8 eV.", "r²SCAN+U can choose the wrong magnetic order, or give one to a crystal that really has none."], "caution": "The crystal's structure or ground state is in some doubt; see the notes after the results.", "values": {"binding_energy_from_the_valence_band_top_eV": 528.82, "binding_energy_shift_eV": -1.18, "initial_state_part_eV": -2.18, "screening_part_eV": 1.0, "binding_energy_from_the_valence_band_top_by_site_eV": {"O1": 528.98, "O2": 528.76, "O3": 528.76}, "binding_energy_shift_by_site_eV": {"O1": -1.02, "O2": -1.24, "O3": -1.24}, "initial_state_part_by_site_eV": {"O1": -2.07, "O2": -2.25, "O3": -2.2}, "screening_part_by_site_eV": {"O1": 1.06, "O2": 1.02, "O3": 0.96}, "counted_from": "the valence band's top", "reference_counted_from": "the Fermi level"}, "structure": {"cell": {"a": 5.92, "b": 11.402, "c": 8.238}, "sites": [["Ni", "4a", 0, 0, 0], ["Ni", "8e", 0.25, 0.1304, 0.25], ["V", "8f", 0, 0.124, 0.6188], ["O", "8f", 0, -0.0004, 0.2459], ["O", "8f", 0, 0.2489, 0.2298], ["O", "16g", 0.2338, 0.1187, 0.4992]], "relaxed_in": "r²SCAN+U (U = 2.4 eV on Ni and 1 eV on V)", "starting_structure": "a measured one from the Crystallography Open Database"}, "ground_state": {"method": "r²SCAN+U", "program": "our DFT code", "energy_above_hull_meV_per_atom": 0, "magnetic_order": "ferrimagnetic", "kind_of_order_is_decided_in_this_method": false}, "notes_on_the_results": {"notes": ["The spins were started in the crystal's ferrimagnetic order, but without its U. The reference, IrO₂, is calculated with no moments allowed, so any shift includes what the moments themselves do.", "The remaining notes are on the crystal's structure and ground state.", "The magnetic order is undecided, since the lowest states are too close to rank with confidence.", "The gap depends on the order: in r²SCAN+U and on the same k-points, another state, with opposed spins and no net moment, has a gap that is 0.07 eV wider."]}, "run_times": {"this_property": ["Our DFT code, PBEsol+U DFPT permittivity and Born charges with their ground state (26 atoms, 72 k-points, 288-point k-mesh for the field's response in a reduced basis, spin-polarised): 6.8 min on 32 vCPUs (AMD EPYC).", "pydefect, image-charge correction: 2 s on 4 vCPUs (AMD EPYC).", "Its runs, timed or not, include those on its reference."]}}